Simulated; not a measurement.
{"step": "MoNBr* → MoBr* + N*", "face": "β-Mo₂N(001)", "about": "Part of a network of reactions for the thermal atomic layer deposition of Mo2N on itself. The slab was cut from the crystal at rev-vdW-DF2's lattice (a = 4.244, c = 7.987 Å), and is 10.3 Å thick, with its lowest 67% of atoms held and Mo and N outermost. In rev-vdW-DF2 it had the lowest surface energy of 12 endings with the film's own formula, of 8 low-index faces that aren't polar, each in its smallest cell. In rev-vdW-DF2's tests of this slab with Cl, CO and an adatom, a finer k-mesh than the energies' moved an energy of adsorption by up to 0.03 eV (1.3%), a wider cell (where the site was the same) by 0.01 eV (0.4%), and more held layers by 0.01 eV (0.6%), where the percentages are of those energies' mean size. In rev-vdW-DF2 3.5% of the bulk crystal's phonon modes are imaginary, down to 125i cm⁻¹, so it may distort, though this slab didn't. By that functional's static energies this ending would take up more N wherever the film is stable, so a lone fragment here binds to a face that would probably be partly covered. Vibrations are taken on a rigid slab, so by the reduced mass the stretch of a bond to one of its N, other than H's, can be a quarter or more too low. The film is taken to be this form of the crystal, though it may grow in another, or be amorphous.", "method": "Plane-wave PAW DFT in our DFT code. rev-vdW-DF2 made the structures and vibrations, from starts that learned potentials proposed, and r²SCAN+rVV10, optB88-vdW and RPBE are single points on those structures. optB88-vdW is close kin to rev-vdW-DF2, so their agreement shows little, and RPBE has no dispersion, so it binds large fragments too weakly. A star marks what is adsorbed. Each fragment is alone in its cell on a clean face, where a film that grows is crowded and rough. Energies are electronic, with no zero-point energy unless they say so. The slab is Mo72N36, with its lowest 72 atoms held, in a cell of 1.08 nm² by 27.5 Å, with a dipole correction. Its k-mesh is 2×2 shifted for structures and 3×3 shifted for energies, which are extrapolated from a Gaussian smearing of 0.2 eV. Each energy had a search for lower electronic states. rev-vdW-DF2's also tested for a magnet, and the other methods have spin only where it found one. Wavenumbers are with the slab held still, so by the reduced mass the stretch of a bond to one of its atoms is too low, by up to about half where that atom is much the lighter. Reactants and products are each at their lowest found, and apart, from runs that aren't among those timed here. Atoms count as bonded within 1.22 times the sum of their covalent radii plus 0.1 Å, and hollows of different stacking aren't told apart.", "search": "The learned potential PET-MAD began 18 scans and 40 guesses with the bonds half made, and refined the lowest, which it also tried at 24 other places. Another learned potential climbed from 32 copies of the lowest tops. DFT tried 1 of the lowest paths, and a lower one may exist. Moves between sites and conformers are taken to be faster than the step. One calculator jumped between all these structures, which is the likely cause of any warning on its trajectory's energy.", "known_errors": ["Against 15 barriers of small molecules on Ru, Rh, Ir and NiAl, derived from measurements (three are those of functionals that match molecular beams, one of them RPBE), the mean absolute error was 0.41 eV (46% of the mean size) in rev-vdW-DF2, 0.50 (55%) in r²SCAN+rVV10, 0.35 (39%) in optB88-vdW and 0.16 (18%) in RPBE. On average rev-vdW-DF2 put the 7 from the gas 0.56 eV (77%) too low, the 5 splittings on the surface 0.29 eV (31%) too low and the 3 recombinations 0.28 eV (22%) too high. In rev-vdW-DF2, 29 differences between them of over 0.2 eV (0.87 on average) were 58% off, and 86% had the right sign. So rev-vdW-DF2 missed our pass mark (0.2 eV and 25%, with differences under 50% off and 85% right in sign). RPBE met it. Trends between faces are barely tested. No measured case had a halogen, a precursor or a large ligand, or was on Mo or a silicide.", "In all 26 whole reactions that were checked against tabulated enthalpies (of metal halides, carbonyls and RuO₄), all four methods put the way from the gaseous precursor to the film too far uphill, by a mean 1.6 to 1.9 eV a molecule (47% to 57% of the mean size). Their spread doesn't show this error, and how it's shared among the steps is unknown.", "A random 162 steps were searched again on PET-MAD alone, about three times as hard and from another seed. In rev-vdW-DF2 its top was over 0.1 eV lower (about 14% of a typical barrier) in 24, and that much higher in 11. Only 10 of the lower ones were converged saddles that lead to the products, and those were at most 0.5 eV lower.", "As a test of the program alone, VASP made r²SCAN+rVV10 single points on the same structures for 1099 steps of smaller fragments without spin. Its barriers differed from our DFT code's by a mean 0.004 eV (0.6% of their mean size), and by at most 0.03."], "outcome": "The top is a saddle that was converged on DFT's forces, with a negative curvature along its mode. DFT relaxations from its two sides gave the structures before and after it. Those could stop at 0.05 eV/Å, so either may be a shelf and no true minimum.", "reaction_energy_eV": {"rev-vdW-DF2": 0.46, "r²SCAN+rVV10": 0.63, "optB88-vdW": 0.48, "RPBE": 0.47, "range": "0.17 eV, 33% of their mean size (0.17 eV without RPBE)", "signs": "agree"}, "in_rev-vdW-DF2": {"apart": {"MoNBr*": "Mo to 4 Mo; Br to 1 Mo; N to 1 Mo", "MoBr*": "Mo to 5 Mo", "N*": "N to 4 Mo"}, "along_the_path": {"before": {"eV_against_the_top_on_the_structures_mesh": -0.31, "parting_Mo1–N3_Å": 2.09, "bonded": "Mo to 4 Mo and 1 N; Br to 1 Mo; N to 3 Mo"}, "top": {"eV_against_the_top_on_the_structures_mesh": 0.0, "parting_Mo1–N3_Å": 2.8, "bonded": "Mo to 3 Mo and 1 N; Br to 1 Mo; N to 4 Mo"}, "after": {"eV_against_the_top_on_the_structures_mesh": -0.1, "parting_Mo1–N3_Å": 3.35, "bonded": "Mo to 2 Mo and 1 N; Br to 1 Mo; N to 5 Mo"}}, "at_the_top": {"bonds_to_the_slab_Å": {"Mo1–N(s)": [1.91], "Mo1–Mo(s)": [2.3, 2.69, 3.16], "Br2–Mo(s)": [2.78], "N3–Mo(s)": [2.04, 2.12, 2.18, 2.29]}, "own_bonds_Å": {"Mo1–Br2": 2.69}, "bader_charge_e": -1.07, "bader_charges_e": {"Mo1": 0.75, "Br2": -0.57, "N3": -1.26}, "work_function_eV": {"clean": 4.15, "with_it": 4.29}, "d_band_centre_of_the_bonded_atoms_when_clean_eV": -0.32, "largest_move_of_a_slab_atom_Å": 1.56, "wavenumbers_cm-1": "69i 52 93 128 191 204 245 364 456", "structure_Å": "Mo1 0.00 0.00 1.56; Br2 -2.55 0.45 2.30; N3 0.84 2.49 0.60; Mo(s) -0.54 1.11 -0.38; N(s) 0.97 -1.56 1.07; Mo(s) 2.27 1.29 -0.22; Mo(s) -0.59 -1.93 -0.21; Mo(s) -3.56 1.01 -0.23; Mo(s) 2.33 4.00 -0.26; Mo(s) -0.44 3.95 -0.26"}}, "notes_on_the_results": {"doubts": ["The top moves an atom of the slab by 1.56 Å, so it doesn't simply lie on the face as that was cut."]}, "run_times": ["a search for a fragment's poses with the learned potential PET-MAD (111 atoms): 486 s on 16 vCPUs (Intel Xeon).", "a search for a step's saddles with the learned potential PET-MAD (111 atoms): 851 s on 16 vCPUs (Intel Xeon).", "rev-vdW-DF2 search for a saddle and its ends in our DFT code, with the learned potential PET-MAD choosing the steps (111 atoms): 1,061 s on 16 vCPUs (Intel Xeon).", "rev-vdW-DF2 relaxation of a slab in our DFT code (108 atoms): 56 s on 16 vCPUs (AMD EPYC).", "rev-vdW-DF2 single point on a slab in our DFT code, with a search for lower electronic states, 3 runs (108 to 111 atoms): 31 to 1,487 s each on 16 vCPUs (AMD EPYC, Intel Xeon).", "r²SCAN+rVV10 single point on a slab in our DFT code, with a search for lower electronic states, 2 runs (108 to 111 atoms): 227 to 433 s each on 16 vCPUs (AMD EPYC, Intel Xeon).", "optB88-vdW single point on a slab in our DFT code, with a search for lower electronic states, 2 runs (108 to 111 atoms): 95 to 104 s each on 16 vCPUs (Intel Xeon).", "RPBE single point on a slab in our DFT code, with a search for lower electronic states, 2 runs (108 to 111 atoms): 104 to 122 s each on 16 vCPUs (Intel Xeon).", "searches for saddles and their ends with a learned potential, and not DFT (111 atoms): 17 s on one shared H100.", "rev-vdW-DF2 force constants of an adsorbate by finite differences in our DFT code (111 atoms): 625 s on 16 vCPUs (Intel Xeon)."]}